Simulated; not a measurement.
{"formula": "Zr2MoAl", "space_group": "P4/mmm", "property": "relaxed structure and formation energy", "method": {"name": "r²SCAN", "program": "dft", "known_error": "On alloys and other crystals with few anions or none in our tests, it missed measured formation enthalpies by 0.05 eV per atom and volumes by 1.5% on average. Its competing phases and elements may have used any of our builds. Put on one zero, their energies agreed within 0.13 meV per atom in nine of ten, but about one magnetic run in fifty ended in another state."}, "notes": ["A learned potential took the relaxation's first steps, and DFT finished it. No distortion of lower symmetry was looked for, except any that an order of spins or orbitals brings, so the crystal may be unstable against one.", "The hull is built from a list of measured and predicted phases of these elements, in the same method. Most of those were relaxed by a learned potential and then loosely by DFT, which in a few left the potential's cell as it was.", "In our tests the cohesive energies of 22 transition metals missed by 0.4 eV per atom on average, and a compound carries its elements' errors in proportion.", "The states at the Fermi level are averaged over about 0.1 eV.", "The formation energy is relative to ω-Zr (lower in r²SCAN than its usual form), bcc Mo and fcc Al."], "structure": {"cell": {"a": 3.443, "c": 6.442}, "sites": [["Zr", "2g", 0, 0, 0.2381], ["Mo", "1c", 0.5, 0.5, 0], ["Al", "1d", 0.5, 0.5, 0.5]], "relaxed_in": "r²SCAN", "before_relaxation": {"source": "a calculated one from the Alexandria database", "space_group": "P4/mmm", "cell": {"a": 3.448, "c": 6.46}, "sites": [["Zr", "2g", 0, 0, 0.2396], ["Mo", "1c", 0.5, 0.5, 0], ["Al", "1d", 0.5, 0.5, 0.5]]}}, "values": {"formation_energy_eV_per_atom": -0.304, "energy_above_hull_meV_per_atom": 44, "cohesive_energy_eV_per_atom": 5.46, "band_gap_eV": 0.0, "states_at_fermi_level_per_eV_per_atom": 0.57, "unenhanced_sommerfeld_coefficient_mJ_per_K2_per_mol_of_atoms": 1.35, "density_g_per_cm3": 6.64, "volume_Å3_per_atom": 19.09, "magnetic_order": "none", "dimensions_of_bonding": 3, "is_polar": false, "nearest_neighbours_Å": {"Zr–Mo": 2.88, "Zr–Al": 2.96}, "neighbours": {"Zr": "4 Mo at 2.88 Å, 4 Al at 2.96 Å and 6 Zr (1 at 3.07, 1 at 3.37 and 4 at 3.44 Å)", "Mo": "8 Zr at 2.88 Å and 2 Al at 3.22 Å", "Al": "8 Zr at 2.96 Å and 2 Mo at 3.22 Å"}, "shortest_distances_of_other_pairs_Å": {"Mo–Mo": 3.44, "Al–Al": 3.44}, "lowest_mixture_of_other_formulas": [{"formula": "Zr4Al3", "space_group": "P6/mmm", "share_of_atoms": 0.525, "formation_energy_eV_per_atom": -0.512, "structure_is_from": "the Materials Project"}, {"formula": "ZrMo2", "space_group": "Fd-3m", "share_of_atoms": 0.375, "formation_energy_eV_per_atom": -0.13, "structure_is_from": "the Materials Project"}, {"formula": "Zr3Al", "space_group": "Pm-3m", "share_of_atoms": 0.1, "formation_energy_eV_per_atom": -0.309, "structure_is_from": "the Materials Project"}], "energy_above_that_mixture_meV_per_atom": 44}, "notes_on_the_results": {"notes": ["Another structure of this formula, one built by analogy with a form of Ti₂MoAl, in space group Fm-3m, lies 43 meV per atom above the crystal.", "No lower state came from starting with parallel or opposed spins."]}, "run_times": {"relaxation_and_ground_state": ["The learned potential PET-MAD, first guess at the structure, which DFT may not use (4 atoms): 9 s on 4 vCPUs (Intel Xeon).", "r²SCAN single point, 11 runs: from 6 s (4 atoms, 392 k-points, light settings) to 16 s (8 atoms, 250 k-points, spin-polarised, light settings) on 4 vCPUs (AMD EPYC), summing to 98 s.", "r²SCAN relaxation (4 atoms, 486 k-points, 5 steps): 10 s on 4 vCPUs (AMD EPYC).", "r²SCAN relaxation (4 atoms, 2,744 k-points, 4 steps): 10 s on 16 vCPUs (AMD EPYC).", "r²SCAN single point with band energies (4 atoms, 576 k-points, bands at 270 k-points): 11 s on 4 vCPUs (AMD EPYC).", "Together these used 11 vCPU-minutes."]}}